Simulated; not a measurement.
{"formula": "SrCa3O4", "space_group": "Pm-3m", "property": "electronic permittivity and Born charges", "method": {"name": "HSE06 perturbation theory, with the ions held, on the structure from r²SCAN", "program": "dft", "known_error": "In our tests of HSE06 on 19 crystals without moments, the electronic permittivity was typically 2% from the measured one, and at worst 35% too low."}, "notes": ["The indices and the reflectance, at normal incidence, hold well below the gap and above the vibrations, and the polarisability is by Clausius and Mossotti's relation.", "Tensors have x along a and y in the plane of a and b, and a Born tensor is that of the atom at its site's listed position, with a row for each direction of the field. An element's sites are numbered in the structure's order.", "The structure's stability wasn't tested in HSE06.", "The remaining notes are on the crystal's structure and ground state.", "The gap in r²SCAN is typically 20 to 30% too narrow, by our tests."], "structure": {"cell": {"a": 4.901}, "sites": [["Sr", "1a", 0, 0, 0], ["Ca", "3c", 0, 0.5, 0.5], ["O", "1b", 0.5, 0.5, 0.5], ["O", "3d", 0.5, 0, 0]], "relaxed_in": "r²SCAN", "starting_structure": "a calculated one from the Materials Project"}, "values": {"electronic_permittivity": 3.36, "refractive_index": 1.83, "principal_refractive_indices": [1.832, 1.832, 1.832], "birefringence": 0.0, "reflectance_below_the_gap": 0.086, "electronic_polarisability_Å3_per_formula_unit": 12.4, "electronic_permittivity_tensor": [[3.36, 0, 0], [0, 3.36, 0], [0, 0, 3.36]], "born_charges_e": [{"site": "Sr", "mean": 2.4}, {"site": "Ca", "mean": 2.31, "tensor": [[2.27, 0, 0], [0, 2.32, 0], [0, 0, 2.32]]}, {"site": "O1", "mean": -2.3}, {"site": "O2", "mean": -2.34, "tensor": [[-2.45, 0, 0], [0, -2.28, 0], [0, 0, -2.28]]}]}, "ground_state": {"method": "r²SCAN", "program": "dft", "energy_above_hull_meV_per_atom": 45, "magnetic_order": "none"}, "run_times": {"this_property": ["HSE06 single point (8 atoms, 3×3×3 k-mesh): 7 s on 16 vCPUs (Intel Xeon).", "HSE06 DFPT permittivity and Born charges with their ground state (8 atoms, 3×3×3 k-mesh, 4×4×4 k-mesh for the field's response in a reduced basis, 8×8×8 k-mesh for the sum of the electric susceptibility, 3×3×3 k-mesh for the exact exchange in that response): 2.4 min on 16 vCPUs (AMD EPYC).", "Together these used 40 vCPU-minutes."]}}